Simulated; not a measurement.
{"formula": "Sr2ZnP2", "space_group": "Cmc2_1", "property": "point defect", "of": {"defect": "O on P's site", "site": ["P", "4a", 0, 0.4385, 0.7982]}, "method": {"name": "HSE06 supercell at one k-point, with the atoms held where r²SCAN+rVV10 left them after a search in PBEsol, and corrected for its size", "program": "VASP 6.6.1, with our DFT code for the band gap and the permittivities, and pydefect 0.10.1 for the correction"}, "notes": ["Charges from +1 to −1 were calculated, in a supercell of 50 atoms whose images lie 11.1 Å apart. There, at one mean-value k-point, away from Γ, VASP relaxed 13 defect structures with PBEsol, and then, with r²SCAN+rVV10, the best at each charge that the defect held. A relaxation stops, often at its first step in the second functional, once it is predicted to gain under 4 meV more in the first or 8 meV in the second, and that gain is counted. One that runs out of steps may have up to 50 meV left. The size correction (after Kumagai and Oba) uses a static permittivity of 14.3 to 18.2 by axis. Of two sites it is on the one that is lowest at a charge of +1, by 0.29 eV in PBEsol. Its other charges were started only there, and on another site its levels may differ.", "Only the nearest neighbours are listed, so longer bonds may be left out.", "The remaining notes are on the crystal's structure and ground state.", "The gap in r²SCAN+rVV10 is typically 20 to 30% too narrow, by our tests."], "caution": "Some of these results are doubtful; see the notes after them.", "values": {"host_band_gap_eV": 1.54, "stable_charges": [1, 0, -1], "transition_levels": [{"charges": "+1/0", "above_valence_band_eV": 1.37, "below_conduction_band_eV": 0.18}, {"charges": "0/-1", "above_valence_band_eV": 1.4, "below_conduction_band_eV": 0.15}]}, "structure": {"cell": {"a": 4.197, "b": 16.093, "c": 7.395}, "sites": [["Sr", "4a", 0, 0.0348, 0], ["Sr", "4a", 0, 0.2064, 0.3281], ["Zn", "4a", 0, 0.4054, 0.1412], ["P", "4a", 0, 0.165, 0.7215], ["P", "4a", 0, 0.4385, 0.7982]], "relaxed_in": "r²SCAN+rVV10", "starting_structure": "a calculated one from the Alexandria database"}, "ground_state": {"method": "r²SCAN+rVV10", "program": "our DFT code", "energy_above_hull_meV_per_atom": 0, "magnetic_order": "none"}, "notes_on_the_results": {"notes": ["VASP then ran HSE06 on four of the defect's structures and on the perfect cell, with the atoms held. Those are the states that were stable in r²SCAN or might become so, and the hybrid hasn't tested any other charge. The valence-band top is the perfect cell's highest level, moved by r²SCAN's step from its k-point to the true top, and the gap of 1.5 eV is HSE06's by our DFT code.", "As the Fermi level rises through the gap, the defect's charge goes from +1 to 0, then −1. (+1/0) lies 1.37 eV above the valence-band top and 0.18 eV below the conduction-band bottom. (0/−1) lies 1.40 eV above the valence-band top and 0.15 eV below the conduction-band bottom.", "Counting from the valence-band top, the study from r²SCAN+rVV10's energies, in the same gap, has (+1/0) at 1.28 eV; (0/−1) at 1.40 eV. That study's energy at a charge of 0 isn't plain r²SCAN's, whose self-interaction tends to spread a carrier. The trapped electron's energy is taken from its orbital, as calculated in the same structure without that carrier. Not all of that study's levels are settled.", "At a charge of +1, it has 1 Zn at 2.08 Å and 4 Sr at 2.57 to 2.64 Å, where P had 2 Zn at 2.59 to 2.77 Å and 6 Sr at 3.01 to 3.15 Å (of which 2 Sr are now 3.96 to 4.00 Å away and 1 Zn is now 3.81 Å away), and lies 0.9 Å off the site. At a charge of 0, with one unpaired electron and 37% of the atoms' spin on one Zn, it has 1 Zn at 2.03 Å and 4 Sr at 2.55 to 2.64 Å, where P had 2 Zn at 2.59 to 2.77 Å and 6 Sr at 3.01 to 3.15 Å (of which 2 Sr are now 4.06 to 4.08 Å away and 1 Zn is now 3.68 Å away), and lies 1.0 Å off the site. At a charge of −1, it has 1 Zn at 1.98 Å and 4 Sr at 2.50 to 2.67 Å, where P had 2 Zn at 2.59 to 2.77 Å and 6 Sr at 3.01 to 3.15 Å (of which 2 Sr are now 4.13 to 4.17 Å away and 1 Zn is now 3.49 Å away), and lies 1.1 Å off the site.", "The charge 0 is stable by only 0.01 eV, which is within this method's error, so it may not be stable at all."], "on_the_method": {"known_error": "Twenty donors' levels were 0.13 eV from measured ones on average, but the eight deeper than 0.1 eV were 0.3 off and the worst 1.2."}}, "run_times": {"this_property": ["Our DFT code, r²SCAN single point, 2 runs (10 atoms): 15 s (160 k-points) and 18 s (48 k-points) on 4 vCPUs (AMD EPYC).", "Our DFT code, r²SCAN single point with band energies, 2 runs (10 atoms, 48 k-points): 11 s (bands at 8 k-points) and 24 s (bands at 66 k-points) on 4 vCPUs (AMD EPYC).", "Our DFT code, HSE06 single point (10 atoms, 80 k-points): 48 s on 16 vCPUs (AMD EPYC).", "Our DFT code, r²SCAN single point with band energies (10 atoms, 80 k-points, bands at 4 k-points): 19 s on 4 vCPUs (Intel Xeon).", "Our DFT code, r²SCAN DFPT Γ-point phonons, permittivity and Born charges with their ground state (10 atoms, 120 k-points, 540-point k-mesh for the density and further k-points of its own for the field's response): 68 s on 16 vCPUs (AMD EPYC).", "pydefect, finite-size charge corrections, 19 runs: 2 to 3 s each on 4 vCPUs, summing to 41 s.", "Its runs, timed or not, include those on the perfect crystal, and the semilocal search for the defect's structures."]}}